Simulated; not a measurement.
{"formula": "Eu2VO4(CO3)", "space_group": "P-1", "property": "relaxed structure and formation energy", "method": {"name": "r²SCAN", "program": "dft", "known_error": "On oxides and halides in our tests, it missed measured formation enthalpies by 0.07 eV per atom and volumes by 1% on average. Its competing phases and elements may have used any of our builds. Put on one zero, their energies agreed within 0.13 meV per atom in nine of ten, but about one magnetic run in fifty ended in another state."}, "notes": ["A learned potential took the relaxation's first steps, and DFT finished it. No distortion of lower symmetry was looked for, except any that an order of spins or orbitals brings, so the crystal may be unstable against one.", "The hull is built from a list of measured and predicted phases of these elements, in the same method. Most of those were relaxed by a learned potential and then loosely by DFT, which in a few left the potential's cell as it was.", "In our tests the cohesive energies of 22 transition metals missed by 0.4 eV per atom on average, and a compound carries its elements' errors in proportion.", "The states at the Fermi level are averaged over about 0.1 eV.", "A label such as Eu1 counts that element's sites, in the structure's order.", "Our list of phases has no other structure of this formula, so none was compared.", "r²SCAN can make the volume of a compound of divalent Eu 5% too small. It also binds trivalent Eu too weakly, by about 0.6 eV for each Eu atom beyond its usual error, in our test against measurement.", "r²SCAN can choose the wrong magnetic order in a metal."], "caution": "Some of these results are doubtful; see the notes after them.", "values": {"formation_energy_eV_per_atom": -2.785, "energy_above_hull_meV_per_atom": 0, "cohesive_energy_eV_per_atom": 6.11, "band_gap_eV": 0.0, "states_at_fermi_level_per_eV_per_atom": 0.93, "unenhanced_sommerfeld_coefficient_mJ_per_K2_per_mol_of_atoms": 2.2, "density_g_per_cm3": 5.62, "volume_Å3_per_atom": 12.85, "magnetic_order": "ferromagnetic", "kind_of_order_is_decided_in_this_method": false, "net_moment_μB_per_formula_unit": 13.0, "dimensions_of_bonding": 3, "is_polar": false, "nearest_neighbours_Å": {"C–O": 1.28, "V–O": 1.68, "Eu–O": 2.41}, "neighbours": {"Eu1": "8 O at 2.45 to 2.81 Å [1 more O at 3.29 Å]", "Eu2": "8 O at 2.41 to 2.58 Å", "V": "4 O at 1.68 to 1.74 Å [VO₄ tetrahedron, angles 104 to 113°]", "C": "3 O (2 at 1.28 and 1 at 1.30 Å)", "O1 and O2": "1 V at 1.71 to 1.74 Å and 3 Eu at 2.47 to 2.81 Å", "O3, O4 and O7": "1 C at 1.28 to 1.30 Å and 2 Eu at 2.42 to 2.58 Å", "O5 and O6": "1 V at 1.68 to 1.70 Å and 2 Eu at 2.41 to 2.49 Å"}, "shortest_distances_of_other_pairs_Å": {"Eu–V": 3.21, "Eu–Eu": 3.67, "V–V": 3.73}, "lowest_mixture_of_other_formulas": [{"formula": "EuVO4", "space_group": "I4_1/amd", "share_of_atoms": 0.545, "formation_energy_eV_per_atom": -2.981, "structure_is_from": "the Materials Project"}, {"formula": "EuCO3", "space_group": "Pnma", "share_of_atoms": 0.455, "formation_energy_eV_per_atom": -2.392, "structure_is_from": "the Materials Project"}], "energy_above_that_mixture_meV_per_atom": -72}, "structure": {"cell": {"a": 6.721, "b": 6.761, "c": 7.046, "alpha": 94.32, "beta": 117.33, "gamma": 91.92}, "sites": [["Eu", "2i", 0.198, 0.372, 0.2958], ["Eu", "2i", 0.2515, 0.105, 0.7972], ["V", "2i", 0.2525, 0.8539, 0.2759], ["C", "2i", 0.3295, 0.5981, 0.7701], ["O", "2i", -0.0127, 0.2864, 0.9028], ["O", "2i", 0.1573, 0.0296, 0.4015], ["O", "2i", 0.1954, 0.7309, 0.7643], ["O", "2i", 0.241, 0.4255, 0.663], ["O", "2i", 0.3802, 0.9718, 0.1516], ["O", "2i", 0.4154, 0.6941, 0.4425], ["O", "2i", 0.4575, 0.3673, 0.1246]], "relaxed_in": "r²SCAN", "before_relaxation": {"source": "a guess, made by putting other elements into another crystal's structure, and relaxing or resizing it with learned potentials", "space_group": "P-1", "cell": {"a": 6.738, "b": 6.846, "c": 7.044, "alpha": 96.11, "beta": 116.32, "gamma": 92.3}, "sites": [["Eu", "2i", 0.223, 0.3439, 0.3113], ["Eu", "2i", 0.2536, 0.0971, 0.8], ["V", "2i", 0.2438, 0.8459, 0.2667], ["C", "2i", 0.3151, 0.598, 0.7679], ["O", "2i", 0.0083, 0.2638, 0.9291], ["O", "2i", 0.1661, 0.0206, 0.4133], ["O", "2i", 0.1743, 0.7248, 0.7532], ["O", "2i", 0.2402, 0.4185, 0.6707], ["O", "2i", 0.3855, 0.9713, 0.1588], ["O", "2i", 0.3899, 0.6754, 0.4188], ["O", "2i", 0.4745, 0.3522, 0.1269]]}}, "notes_on_the_results": {"notes": ["Through its 8 O, each Eu shares edges with 5 Eu and 1 V, and corners with 1 Eu, 3 V and 3 C. Through its 4 O, V shares edges with 2 Eu, and corners with 6 Eu. Through its 3 O, C shares corners with 6 Eu.", "The formation energy is relative to distorted bcc Eu (antiferromagnetic in r²SCAN), bcc V, graphite and O₂ molecules.", "Its Eu has a moment of about 6 μB, which marks it as trivalent, or nearly so. The real trivalent ion has no moment in its ground state, since its orbital moment, which is left out here, cancels its spin. r²SCAN also puts its one empty majority-spin 4f level at or just above the Fermi level, which closes any real gap or makes it far too narrow.", "The magnetic order is undecided, since the lowest states are too close to rank with confidence.", "Any gap is under 0.05 eV. Its Fermi level lies less than 0.1 eV above a gap of about 0.4 eV, with 2 electrons between them for every 22 atoms, and less than 0.1 eV below a gap of about 1.3 eV, with 2 holes between them for every 22 atoms. r²SCAN puts europium's filled 4f states too high, which often closes a gap, and then makes its magnetic order unreliable. In that functional the crystal's electrons nearly fill whole bands, so the real one may well be a semiconductor."]}, "run_times": {"relaxation_and_ground_state": ["The learned potential PET-OMat, first guess at the structure, which DFT may not use (22 atoms): 12 s on 4 vCPUs (AMD EPYC).", "r²SCAN single point, 23 runs (spin-polarised): from 8 s (22 atoms, 72 k-points, light settings) to 2.7 min (44 atoms, 168 k-points) on 16 vCPUs, summing to 13 min.", "r²SCAN relaxation (22 atoms, 150 k-points, spin-polarised, 7 steps): 58 s on 16 vCPUs (AMD EPYC).", "r²SCAN single point with band energies, 3 runs (22 atoms, 336 k-points, spin-polarised): from 63 s (bands at 44 k-points) to 2.2 min (bands at 227 k-points) on 16 vCPUs, summing to 4.7 min.", "Together these used 5.0 vCPU-hours."]}}